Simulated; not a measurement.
{"formula": "Sr3SbBO3", "space_group": "P6_3/mmc", "property": "point defect", "of": {"defect": "B vacancy"}, "method": {"name": "r²SCAN supercell at one k-point, searched from several starting structures in PBEsol, corrected for its size, and set against HSE06's band edges", "program": "VASP 6.6.1, with our DFT code for the band edges and the permittivity, and pydefect 0.10.1 for the correction"}, "notes": ["Charges from +1 to −3 were calculated, in a supercell of 64 atoms whose images lie 10.7 Å apart. There, at one mean-value k-point, away from Γ, VASP relaxed 24 defect structures with PBEsol, and then, with r²SCAN, the best at each charge that the defect held. A relaxation stops, often at its first step in the second functional, once it is predicted to gain under 4 meV more in the first or 8 meV in the second, and that gain is counted. One that runs out of steps may have up to 50 meV left. The size correction (after Kumagai and Oba) uses a static permittivity of 10.4 to 11.3 by axis.", "At a charge of −1 or above, the vacancy's holes can bond the anions around it in many ways. So further starting structures brought those anions together, or moved one towards the empty site. The most promising new structures, if any, were also relaxed in r²SCAN, and count where it finds them clearly lower. A still lower one isn't ruled out.", "O₂ is taken as no richer than at 1000 K and 1 bar, and all else is at 0 K.", "The remaining notes are on the crystal's structure and ground state.", "The gap in r²SCAN is typically 20 to 30% too narrow, by our tests.", "With spin–orbit coupling a gap in r²SCAN is usually too narrow, so it needn't be nearer the real one than the gap without."], "caution": "Some of these results are doubtful; see the notes after them.", "values": {"host_band_gap_eV": 2.93, "stable_charges": [0, -1, -2, -3], "transition_levels": [{"charges": "0/-1", "above_valence_band_eV": 0.07, "below_conduction_band_eV": 2.85, "kind": "probably a shallow acceptor"}, {"charges": "-1/-2", "above_valence_band_eV": 0.84, "below_conduction_band_eV": 2.08}, {"charges": "-2/-3", "above_valence_band_eV": 1.26, "below_conduction_band_eV": 1.66}], "formation_energy_with_fermi_level_at_valence_band_top_eV": {"0": 7.18, "-1": 7.25, "-2": 8.09, "-3": 9.36}, "formation_energy_with_fermi_level_in_mid_gap_eV": 4.97, "growth_for_these_energies": {"favours_the_defect": "most", "chemical_potentials_from_elements_at_0_K_eV": {"B": -2.84}, "in_equilibrium_with": ["elemental Sb", "solid SrO from the Materials Project"]}, "opposite_growth": {"chemical_potentials_from_elements_at_0_K_eV": {"B": -0.21}, "in_equilibrium_with": ["elemental Sb", "solid SrB₆ from the Materials Project", "solid Sr₃(BO₃)₂ from the Materials Project"], "adds_to_formation_energy_eV": 2.63}, "unpaired_electrons": {"0": 3, "-1": 2, "-2": 1, "-3": 0}, "capture_of_a_carrier": {"charge_before": -2, "captures": "electron", "zero_phonon_line_eV": 1.66, "relaxation_energy_eV": 0.71, "mean_phonon_energy_meV": 47, "huang_rhys_factor": 15.2, "classical_barrier_to_nonradiative_capture_eV": 0.32, "emission_peak_if_radiative_eV": 0.95, "emission_width_at_300_K_eV": 0.51}}, "structure": {"cell": {"a": 5.344, "c": 13.673}, "sites": [["Sr", "2b", 0, 0, 0.25], ["Sr", "4f", "1/3", "2/3", 0.6112], ["Sb", "2a", 0, 0, 0], ["B", "2c", "1/3", "2/3", 0.25], ["O", "6h", 0.4829, 0.9658, 0.25]], "relaxed_in": "r²SCAN", "starting_structure": "a calculated one, made by putting other elements into a structure from the Materials Project or the Crystallography Open Database and relaxing it with the learned potential PET-OMat"}, "ground_state": {"method": "r²SCAN", "program": "our DFT code", "energy_above_hull_meV_per_atom": 0, "magnetic_order": "none"}, "notes_on_the_results": {"notes": ["Aligned by the mean electrostatic potential, HSE06's valence-band top lies 0.24 eV below r²SCAN's, and its conduction-band bottom 0.12 eV above r²SCAN's, whose gap is 2.57 eV with the supercell's settings. These values leave out spin–orbit coupling, which narrows the ground state's gap by 0.15 eV. Unless it is said below, a deep level stays put while those edges move, so its depth changes by that edge's shift.", "At a charge of 0 the hole has a wide orbital made of the band's own states, so that hole's energy is counted from the valence-band top, and moves with it from r²SCAN to HSE06.", "At a charge of −3, its 3 nearest O (at first 1.38 Å away) move about 0.35 Å outwards. At a charge of −2, with one unpaired electron and 81% of the atoms' spin on two O, its 3 nearest O (at first 1.38 Å away) move about 0.25 Å outwards. At a charge of −1, with two unpaired electrons and 90% of the atoms' spin on three O, its 3 nearest O (at first 1.38 Å away) move about 0.15 Å outwards. At a charge of 0, with three unpaired electrons and 74% of the atoms' spin on three O, its 3 nearest O (at first 1.38 Å away) move about 0.15 Å outwards.", "At a charge of −2 the defect can capture an electron from the conduction-band bottom, which frees 1.66 eV. The atoms then move, by 2.5 amu^½ Å in mass-weighted distance, and give 0.71 eV to phonons, so the emission peaks at 0.95 eV. Of that relaxation, 0.18 eV is the correction for the cell's size, mostly for the ions' polarisation beyond it. The motion and its forces are only those within the cell. By the forces that set off that motion, the phonons' mean energy is 47 meV, and so the Huang–Rhys factor is 15. That makes the band 0.43 eV wide at half its height in the cold, and 0.51 eV at 300 K. The two states' parabolas cross 0.32 eV up, which is the classical barrier to capture without light. Any error in HSE06's gap passes into these energies. Stiff modes rule the phonons' mean energy, so the Huang–Rhys factor is a lower bound. In our tests in GaN, this method's emission peaks were 0.15 to 0.9 eV too low.", "With the Fermi level at the valence-band top, the formation energy is 7.33 eV at a charge of +1. By these runs that charge is never stable, and in a larger cell the defect may not keep it.", "The level (0/−1) is probably shallow, since nearly all of its depth is the correction for the cell's size. The size correction reaches 1.7 eV, so the energy at a charge of −3 is less sure. Each charge's spin was chosen at a k-point that splits degenerate levels, and in PBEsol unless another came close there, so a higher one may be the true one. HSE06 often makes so wide a gap too narrow, by a few tenths of an eV or, in the widest, by over 2 eV, so levels may lie further from one edge or both than is given, and one just inside the true gap may be missed. The edges' error also passes into the formation energies of charged states, and of those with a shallow or localised carrier."], "on_the_method": {"known_error": "This sort of defect wasn't checked systematically, but donors' levels deeper than 0.1 eV were 0.4 eV from measured ones on average, and anion vacancies' 0.6 eV; formation energies were 0.5 eV off for Schottky and Frenkel pairs, nearly all in halides, and a like calculation of neutral oxygen vacancies was 0.8 eV off."}}, "run_times": {"this_property": ["Our DFT code, r²SCAN single point (16 atoms, 50 k-points): 6 s on 4 vCPUs (AMD EPYC 9R45).", "Our DFT code, HSE06 single point with band energies (16 atoms, 50 k-points, bands at 3 k-points): 56 s on 16 vCPUs (AMD EPYC).", "Our DFT code, r²SCAN single point with band energies (16 atoms, 108 k-points, bands at 4 k-points): 11 s on 4 vCPUs (Intel Xeon Platinum 8375C).", "Our DFT code, r²SCAN DFPT Γ-point phonons, permittivity and Born charges with their ground state (16 atoms, 50 k-points, further k-points of its own for the field's response): 5.2 min on 4 vCPUs (Intel Xeon Platinum 8175M).", "pydefect, finite-size charge corrections, 27 runs: 1 to 4 s each on 4 vCPUs, summing to 64 s.", "Its runs, timed or not, include those on the perfect crystal, and any on an element, but not those behind its hull of competing phases."]}}